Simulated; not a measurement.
{"property": "capture of carriers at a defect's level", "host": "monoclinic HfO₂", "formula": "HfO2", "space_group": "P2_1/c", "defect": "La on a site of Hf next to Lu on a site of Hf", "symbol": "La_Hf–Lu_Hf", "level": "(-1/-2)", "method": "Every value is calculated by DFT, and not measured, in our plane-wave PAW DFT code. Each is under its method's name: the screened hybrid HSE06; DD-r²SCAN, which is r²SCAN with a share of 1/ε∞ = 0.22 of unscreened exact exchange; the middle-range hybrid HISS; or plain r²SCAN, whose gap is too narrow. The cell has 144 sites, on r²SCAN's lattice, with one mean-value k-point and smooth cutoffs centred on 510 eV (HSE06 and HISS) and 540 eV (DD-r²SCAN and r²SCAN). Each charge's start came from a search of many sites, shapes and spins in r²SCAN and HSE06, on an earlier build. HSE06 relaxed those starts. To find two states that a downhill path joins, one charge's structure is then given the other charge and relaxed. Each method relaxed both states at those spins, and followed each along the line through the minima, with closed shells kept unpolarised. Lower electronic states were searched for at both minima's structures, and not at the other points. The points take a looser SCF tolerance than the default, which moved a test's energy by under 0.2 meV. Where the carrier leaves its orbital on the defect, the difference of the two curves is extended as a straight line. Levels have Kumagai and Oba's correction (Phys. Rev. B 89, 195205), and count from that method's own band edges. The ions beyond the cell are added, as a second vibration that a point charge displaces, to the relaxation energies, Huang–Rhys factors, light, barriers and cross-sections. Cross-sections follow Alkauskas, Yan and Van de Walle (Phys. Rev. B 90, 075202), on each method's anharmonic curves. All take HSE06's electron–phonon coupling with the bands within 26 meV of the edge, uncorrected for the cell's charge, and a point charge's Sommerfeld factor at HSE06's harmonic mean mass. That analysis is by our own code. There is no spin–orbit coupling, dispersion term, vibrational entropy or narrowing of the gap by vibrations.", "lab_check": {"result": "This kind missed most of the marks that were set before it was compared with measurements. Only its levels passed. The figures are HSE06's, mostly for Si, Ge and GaN, and no gate oxide or silicon nitride was checked.", "levels": "Passed in HSE06 and DD-r²SCAN, and missed in the other two. 55 of 57 were found, and missed by 0.13 eV on average (10% of the gap), and by up to 0.67. DD-r²SCAN's missed by 0.13, HISS's by 0.18 and r²SCAN's by 0.28. Differences within a host missed by 0.14 eV, which is 90% of their mean size, though those over 0.2 eV had the right sign in 93% of pairs. The only three in oxides (Ga₂O₃ and ZnO) were all about 0.4 eV too shallow (34 to 71% of their depth). HSE06's gaps of GaN and AlN are 8% too narrow, and the other hybrids' 5 to 16% too wide. Oxides' gaps may be further off.", "relaxation_energies": "Missed. 20 were too large by 0.17 eV on average (53% of the measured mean), as an offset and not a factor, and the other hybrids' were larger still. In GaN about 0.07 eV of that comes from how the measured ones are defined. Changes within a host were good to 28%, and those over 0.1 eV had the right sign in 96% of pairs. Ten phonon energies were 37% too low, largely as they leave out the ions beyond the cell.", "light": "Missed. All 16 energies were too low, by 0.45 eV on average (17%; DD-r²SCAN's missed by 12% and HISS's by 11%) and by up to 1.3 in ZnO, though changes over 0.2 eV within a host all had the right sign. Ten widths in GaN were within 11% on average, but their order was unreliable.", "cross_sections": "Missed badly. 30 of 44 got a value. The 16 that release under three times their relaxation energy were off by a median factor of 10, and by up to 10⁵. The other 14 were off by a median factor of about 6,000, and by up to 10¹⁰ or more, nearly all too low, as were all 7 at attractive centres.", "barriers": "Missed. The cross-sections' own had a value for only 11, which missed by 0.02 eV on average, or as much as their size. Of the 16 classical barriers on the curves, 8 were under 0.1 eV, and the rest were 0.12 to 2.3 eV. So a high barrier or a small cross-section here doesn't show that the real capture is slow."}, "known_error": "A random sample, of 69 levels of 25 defects, was repeated in HSE06 in a cell about twice as large, at one k-point. In gaps over 2 eV the levels moved by 0.3% of the gap on average, the relaxation energies by 1.5% of their mean and the barriers by 5% of theirs. In narrower gaps those were 1.3%, 7% and 27%, the last mostly in a few cases. Cross-sections typically moved under twofold, but at worst by over 10⁵ (in Ge). By the later, fuller set of those repeats, about one in nine distances between the minima, and one in seven Huang–Rhys factors, moved by 10% or more. Searching 26 crossings in all coordinates changed their barriers by about 20% of their mean, and lowered 5 by over 0.1 eV. In a small cell, VASP's HSE06 repeated 172 sums of the two relaxation energies to 0.3% of their mean in the wider gaps, and to 0.5% in the narrower. In one more it ended in another electronic state, and was 55% higher. A barrier that rests on an extended curve is rough. Searching 61 defects again, with three times the random moves, found a lower state at 7 of their 183 stable charges (4%).", "definitions": "Q is the mass-weighted distance along the straight line from the higher charge's minimum (x = 0) to the lower's (x = 1). A charge's relaxation energy is its energy at the other's structure above its own minimum. Its phonon energy is from the cell's curvature along Q about that minimum, and its Huang–Rhys factor counts the phonons in its relaxation. A barrier on the curves is the least classical energy at which the two states meet, with the carrier at its band's edge. Tunnelling or a crossing off the line can make a real activation energy far lower, and a repulsive centre's field adds to it. Marcus's is (released − λ)²/4λ, for the mean relaxation energy λ, where the two are within twofold. A capture is inverted if it releases more than the final charge's relaxation energy. Light's energies are vertical ones, between the level and that band's edge. They're given where they lie in the gap and both charges keep the carrier on the defect, and don't show that it glows. A width is at half height, for a Gaussian. It takes one vibration along the line for all those in the cell, and so is narrower than they would give wherever soft and stiff ones both take part. A cross-section is for direct capture by many phonons alone, into one final structure, and is the coefficient over √(3kT/m), with the density-of-states mass. It leaves out capture through excited or hydrogen-like states, other vibrations, Auger capture and light, so a real one can be far larger. The carrier is taken to be in its band, though many oxides trap holes by themselves. A host's atom between the sites, with an empty site beside it, has sometimes just swung aside by about 1 Å, with its bonds whole. A small v is a vacancy.", "notes_with_values_in_HSE06_unless_they_name_another_method": ["In this host HSE06 traps a hole with no defect, about 0.11 eV from its band's edge. So a defect binds one only by as much as its level is deeper than that.", "Some of these results are doubtful; see the notes after them."], "band_gap_eV": {"HSE06": 5.72, "DD-r²SCAN": 6.58, "HISS": 6.58, "r²SCAN": 4.59}, "level_above_valence_band_eV": {"HSE06": 0.91, "DD-r²SCAN": 1.41, "HISS": 1.45, "r²SCAN": 0.3}, "distance_between_the_minima_u½Å": {"HSE06": 3.42, "DD-r²SCAN": 3.56, "HISS": 3.67, "r²SCAN": 2.54}, "longest_move_of_an_atom_Å": {"HSE06": 0.17, "DD-r²SCAN": 0.17, "HISS": 0.16, "r²SCAN": 0.13}, "part_of_each_relaxation_energy_from_ions_beyond_the_cell_eV": 0.28, "states": [{"charge": -1, "net_spin_μB": 1, "structure_in_HSE06": "One Lu lies on a 7-fold site of Hf, with 7 O at 2.10 to 2.42 Å. One La lies on a 7-fold site of Hf, with 7 O at 2.23 to 2.44 Å. Those two atoms are 3.46 Å apart.", "relaxation_is_a_rough_one_from_an_extended_curve_in": "HSE06, DD-r²SCAN and r²SCAN", "relaxation_energy_eV": {"HSE06": 0.98, "DD-r²SCAN": 1.2, "HISS": 1.33, "r²SCAN": 0.49}, "phonon_energy_meV": {"HSE06": 25, "DD-r²SCAN": 26, "HISS": 27, "r²SCAN": 18}, "Huang_Rhys_factor": {"HSE06": 31.0, "DD-r²SCAN": 39.0, "HISS": 43.0, "r²SCAN": 15.0}}, {"charge": -2, "net_spin_μB": 0, "structure_in_HSE06": "One Lu lies on a 7-fold site of Hf, with 7 O at 2.11 to 2.33 Å. One La lies on a 7-fold site of Hf, with 7 O at 2.25 to 2.44 Å. Those two atoms are 3.45 Å apart.", "relaxation_energy_eV": {"HSE06": 1.35, "DD-r²SCAN": 1.44, "HISS": 1.51, "r²SCAN": 0.92}, "phonon_energy_meV": {"HSE06": 29, "DD-r²SCAN": 29, "HISS": 29, "r²SCAN": 29}, "Huang_Rhys_factor": {"HSE06": 41.0, "DD-r²SCAN": 44.0, "HISS": 46.0, "r²SCAN": 25.0}}], "electron_capture": {"reaction": "La_Hf–Lu_Hf(-1) + e⁻ → La_Hf–Lu_Hf(-2)", "centre": "repulsive", "energy_released_eV": {"HSE06": 4.81, "DD-r²SCAN": 5.17, "HISS": 5.13, "r²SCAN": 4.28}, "barrier_on_the_curves_eV": {"DD-r²SCAN": "over 2.5"}, "Marcus's_barrier_eV": {"HSE06": "over 2.5", "DD-r²SCAN": "over 2.5", "HISS": 2.41, "r²SCAN": "over 2.5"}, "emitted_light_eV": {"HSE06": 3.45, "DD-r²SCAN": 3.74, "HISS": 3.62, "r²SCAN": 3.36}, "its_width_at_0_K_eV": {"HSE06": 0.55, "DD-r²SCAN": 0.55, "HISS": 0.56, "r²SCAN": 0.54}, "absorbed_light_that_frees_the_carrier_eV": {"HISS": 6.46}, "doubts_on_the_cross_section": "In HSE06 the capture releases over three times its relaxation energy, where one vibration gives far too little, and other routes usually take over.", "direct_multiphonon_cross_section_at_300_K_cm²": {"HSE06": "under 1e-24", "DD-r²SCAN": "under 1e-24", "HISS": "under 1e-24", "r²SCAN": "under 1e-24"}, "in_HSE06": {"coupling_eV_per_u½Å": 0.014, "coupling_taken_at": "La_Hf–Lu_Hf(-1)", "Sommerfeld_factor_at_300_K": 0.009}}, "hole_capture": {"reaction": "La_Hf–Lu_Hf(-2) + h⁺ → La_Hf–Lu_Hf(-1)", "centre": "attractive", "energy_released_eV": {"HSE06": 0.91, "DD-r²SCAN": 1.41, "HISS": 1.45, "r²SCAN": 0.3}, "barrier_rests_on_an_extended_curve_in": "HSE06, DD-r²SCAN, HISS and r²SCAN", "barrier_on_the_curves_eV": {"HSE06": 0.0, "DD-r²SCAN": 0.01, "HISS": 0.0, "r²SCAN": 0.02}, "Marcus's_barrier_eV": {"HSE06": 0.01, "DD-r²SCAN": 0.0, "HISS": 0.0, "r²SCAN": 0.06}, "emitted_light_eV": {"HISS": 0.12}, "absorbed_light_that_frees_the_carrier_eV": {"HSE06": 2.27, "DD-r²SCAN": 2.84, "HISS": 2.96, "r²SCAN": 1.22}, "doubts_on_the_cross_section": "A value over 1.4e-14 cm² passes what s-wave scattering allows at 300 K, so it only shows that the capture is very fast.", "direct_multiphonon_cross_section_at_300_K_cm²": {"HSE06": 4.1e-12, "DD-r²SCAN": 3.2e-12, "HISS": 3.9e-12, "r²SCAN": 1.6e-12}, "its_range_among_the_hybrids_in_decades": 0.1, "in_HSE06": {"coupling_eV_per_u½Å": 0.053, "coupling_taken_at": "La_Hf–Lu_Hf(-1)", "Sommerfeld_factor_at_300_K": 30.0, "coefficient_at_300_K_cm³_per_s": 2.7e-05, "cross_section_cm²": {"150 K": 9.4e-12, "450 K": 2.4e-12}, "its_activation_energy_near_300_K_eV": -0.03}}, "agreement_between_methods": {"the_level_lies": {"in the gap's lower half": "HSE06, DD-r²SCAN, HISS and r²SCAN"}, "the_lower_barrier_on_the_curves_is": {"the hole's": "HSE06, DD-r²SCAN, HISS and r²SCAN"}, "the_electron's_capture_is": {"inverted": "HSE06, DD-r²SCAN, HISS and r²SCAN"}, "the_hole's_capture_is": {"not inverted": "HSE06 and r²SCAN", "inverted": "DD-r²SCAN and HISS"}, "range_of_λ_among_the_hybrids_as_percent_of_its_mean": 20}, "atoms_in_HSE06": {"orbital_that_takes_the_carrier": "By Löwdin's projections at x = 0.5 and one k-point, which can make like atoms differ, it has 59% on O10 (mostly p), 10% on O4 (mostly p) and 6% on O16 (mostly p), and 4% on the half of the atoms that is furthest from the defect.", "bonds_and_near_distances_that_change_most_Å_from_-1_to_-2": ["O10–Hf1 2.139 → 1.989", "O10–Lu1 2.423 → 2.276", "O14–Hf2 2.149 → 2.279", "Hf2–O10 2.140 → 2.032", "O15–Hf1 2.115 → 2.217", "Hf1–O17 2.149 → 2.231"], "columns": "atom | place at x = 0, in Å from the defect's middle | move to x = 1, in Å | moments at x = 0 and 1, in μB | Bader charges likewise", "nearest_atoms": ["Lu1 | -1.15 1.29 -0.14 | 0.02 -0.04 -0.09 | 0.01 0.00 | 2.23 2.23", "La1 | 1.15 -1.29 0.14 | 0.00 -0.03 0.03 | 0.01 0.00 | 2.18 2.17", "O1 | -2.93 2.31 -0.57 | 0.00 -0.02 0.04 | 0.01 0.00 | -1.37 -1.37", "O2 | -2.27 -0.41 0.52 | 0.01 -0.02 -0.01 | 0.00 0.00 | -1.36 -1.36", "O3 | -0.38 2.78 1.26 | 0.00 -0.01 -0.02 | 0.00 0.00 | -1.41 -1.41", "O4 | 0.25 0.20 -1.48 | 0.16 -0.03 0.05 | 0.10 0.00 | -1.35 -1.41", "O5 | 3.12 -0.32 0.56 | 0.00 0.01 0.00 | 0.00 0.00 | -1.35 -1.36", "O6 | -0.04 0.24 1.55 | -0.01 -0.01 0.00 | 0.00 0.00 | -1.40 -1.40", "O7 | 2.34 -3.10 -0.55 | 0.00 -0.01 -0.01 | 0.00 0.00 | -1.34 -1.35", "O8 | 0.05 2.83 -1.43 | 0.02 0.00 -0.01 | 0.00 0.00 | -1.41 -1.41", "O9 | 1.96 -2.09 2.26 | 0.00 0.00 0.03 | 0.00 0.00 | -1.35 -1.35", "O10 | -2.01 0.36 -2.21 | 0.06 0.11 0.01 | 0.73 0.00 | -0.87 -1.36", "O11 | -0.53 -2.62 1.29 | -0.01 -0.01 0.02 | 0.00 0.00 | -1.40 -1.40", "O12 | -0.05 -2.55 -1.56 | -0.03 0.01 0.01 | 0.00 0.00 | -1.40 -1.40", "Hf1 | -3.67 1.69 -2.42 | 0.11 -0.07 0.01 | 0.01 0.00 | 2.75 2.75", "Hf2 | -0.59 -1.07 -2.94 | -0.07 0.11 0.07 | 0.00 0.00 | 2.76 2.75", "O13 | -2.34 3.05 -3.12 | -0.02 0.07 0.01 | 0.02 0.00 | -1.36 -1.37", "O14 | 0.47 -2.54 -4.09 | -0.01 0.01 0.01 | 0.00 0.00 | -1.41 -1.41", "O15 | -5.21 2.76 -1.43 | 0.01 -0.01 0.01 | 0.00 0.00 | -1.40 -1.41", "O17 | -4.70 2.67 -4.03 | 0.02 -0.02 0.00 | 0.00 0.00 | -1.41 -1.42"]}, "curves_in_HSE06": {"columns": "x | Q in u½Å | the cell's energy in eV above its own minimum, of La_Hf–Lu_Hf(-1) | of La_Hf–Lu_Hf(-2). Brackets mark a point that the curve leaves out, as one charge's electrons are changing their state there or before it, and a dash one that wasn't obtained.", "points": ["-1.66 | -5.68 | 2.605 | 6.987", "-1.23 | -4.19 | 1.404 | 4.989", "-0.81 | -2.77 | 0.606 | 3.366", "-0.41 | -1.39 | 0.151 | 2.076", "0.00 | 0.00 | 0.000 | 1.071", "0.25 | 0.86 | 0.053 | 0.611", "0.50 | 1.71 | 0.204 | 0.276", "0.75 | 2.57 | 0.414 | 0.070", "1.00 | 3.42 | (0.562) | 0.000", "1.35 | 4.63 | (0.743) | 0.147", "1.71 | 5.86 | (1.194) | 0.610", "2.07 | 7.08 | – | 1.411", "2.44 | 8.34 | – | 2.612"]}, "host_crystal": {"primitive_cell_Å": ["5.1136 0.0000 -0.0068", "0.0000 5.1816 0.0000", "-0.8647 0.0000 5.2237"], "supercell_matrix": [[-1, 2, -1], [1, 2, 1], [2, -1, -1]], "nearest_image_Å": 12.4, "means_over_directions_in_r²SCAN": {"optical_permittivity": 4.55, "static_permittivity": 17.6, "mean_longitudinal_optical_phonon_meV": 83}, "masses_of_one_band_and_valley_in_HSE06": {"electron": {"density_of_states": 1.6, "harmonic_mean": 1.3}, "hole": {"density_of_states": 3.1, "harmonic_mean": 2.7}}}, "notes_on_the_results": {"notes_with_values_in_HSE06_unless_they_name_another_method": ["This La_Hf–Lu_Hf(-1) lies 0.18 eV above the lowest that was found at that charge, and so is metastable. The level between the two charges' lowest states is at 1.09 eV from the valence band's edge.", "La_Hf–Lu_Hf(-1) is never the lowest charge (a negative U), by at least 0.10 eV: 0 and -2 are equal at 1.19 eV from the valence band's edge.", "In the search for starts this pair at -2 lay above its separated parts at every Fermi level, so there it isn't bound, and would last only while they can't move.", "In HISS the carrier changes its orbital on the defect between the minima. The curves keep to one orbital, so barriers beyond that change are less sure."]}, "run_times": ["HSE06 relaxation and search for lower electronic states in our DFT code, 4 runs (144 atoms): 30 to 57 s each on one H100.", "HSE06 in our DFT code: both charges' relaxations, the points of both curves, and the searches for lower electronic states (144 atoms): 293 s on one H100.", "HSE06 relaxation of the perfect supercell, and band edges in the primitive cell, in our DFT code (144 atoms): 19 s on one H200.", "HSE06 electron–phonon couplings with the band edges in our DFT code (144 atoms): 175 s on one H100.", "DD-r²SCAN in our DFT code: both charges' relaxations, the points of both curves, and the searches for lower electronic states (144 atoms): 320 s on one H100.", "DD-r²SCAN relaxation of the perfect supercell, and band edges in the primitive cell, in our DFT code (144 atoms): 17 s on one H200.", "HISS in our DFT code: both charges' relaxations, the points of both curves, and the searches for lower electronic states (144 atoms): 330 s on one H100.", "HISS relaxation of the perfect supercell, and band edges in the primitive cell, in our DFT code (144 atoms): 49 s on one H200.", "r²SCAN in our DFT code: both charges' relaxations, the points of both curves, and the searches for lower electronic states (144 atoms): 1,228 s on 32 vCPUs (Intel Xeon 6975P-C).", "r²SCAN relaxation of the perfect supercell, and band edges in the primitive cell, in our DFT code (144 atoms): 20 s on 32 vCPUs (AMD EPYC)."]}